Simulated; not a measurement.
{"formula": "CsLaP4O12", "space_group": "P2_1", "property": "relaxed structure and ground state", "method": {"name": "rev-vdW-DF2", "program": "VASP 6.6.1", "in_general": "The crystal is relaxed with density functional theory in VASP, a plane-wave PAW code, using rev-vdW-DF2, a nonlocal van der Waals functional, with spin. DFT starts from a learned potential's guess (PET-MAD or PET-OMat) where that lies near the starting structure, and from the starting structure too where the guess goes far. A few collinear magnetic orders are tried wherever a moment survives, and the relaxation keeps the starting symmetry unless such an order lowers it. All this is at 0 K, for perfectly ordered crystals, without zero-point energy, spin–orbit coupling or a Hubbard U. VASP gives the energies, forces and stresses, and our own optimiser moves the atoms and the cell, with the stress corrected for the finite cutoff."}, "values": {"volume_Å3_per_atom": 16.43, "density_g_per_cm3": 3.3, "formation_energy_eV_per_atom": -2.546, "band_gap_eV": 5.11, "least_direct_gap_eV": 5.13, "magnetic_order": "none"}, "structure": {"cell": {"a": 7.252, "b": 9.335, "c": 8.854, "beta": 99.4}, "sites": [["Cs", "2a", 0.1729, 0.0017, 0.1767], ["La", "2a", 0.2972, 0.8383, 0.6956], ["P", "2a", 0.1458, 0.4652, 0.545], ["P", "2a", 0.1932, 0.41, 0.2264], ["P", "2a", 0.4166, 0.6095, 0.0679], ["P", "2a", 0.4379, 0.2328, 0.6295], ["O", "2a", 0.0081, 0.8675, 0.8181], ["O", "2a", 0.0351, 0.885, 0.4878], ["O", "2a", 0.1497, 0.6033, 0.6304], ["O", "2a", 0.227, 0.4954, 0.3883], ["O", "2a", 0.2261, 0.5378, 0.1106], ["O", "2a", 0.2972, 0.3632, 0.6471], ["O", "2a", 0.3434, 0.2988, 0.2317], ["O", "2a", 0.3385, 0.0933, 0.5942], ["O", "2a", 0.3586, 0.6792, 0.9169], ["O", "2a", 0.4228, 0.7844, 0.4658], ["O", "2a", 0.4248, 0.0043, 0.9111], ["O", "2a", 0.4548, 0.736, 0.1938]], "relaxed_in": "rev-vdW-DF2", "starting_structure": "a measured one from the Crystallography Open Database", "before_relaxation": {"space_group": "P2_1", "cell": {"a": 7.218, "b": 9.254, "c": 8.864, "beta": 99.38}, "sites": [["Cs", "2a", 0.174, 0, 0.1749], ["La", "2a", 0.2978, 0.8346, 0.6973], ["P", "2a", 0.1474, 0.459, 0.544], ["P", "2a", 0.1946, 0.411, 0.2282], ["P", "2a", 0.4168, 0.6121, 0.0731], ["P", "2a", 0.4393, 0.2267, 0.6251], ["O", "2a", 0.005, 0.8675, 0.8175], ["O", "2a", 0.0374, 0.8892, 0.489], ["O", "2a", 0.1624, 0.5924, 0.6349], ["O", "2a", 0.2231, 0.4913, 0.3886], ["O", "2a", 0.2305, 0.54, 0.117], ["O", "2a", 0.2875, 0.3465, 0.6333], ["O", "2a", 0.3433, 0.3007, 0.2329], ["O", "2a", 0.3521, 0.0841, 0.5941], ["O", "2a", 0.3567, 0.6851, 0.9257], ["O", "2a", 0.423, 0.7828, 0.4651], ["O", "2a", 0.4263, 0.0062, 0.9106], ["O", "2a", 0.4607, 0.7361, 0.1993]]}}, "measured": ["Measured at an unlisted temperature: a = 7.218 Å, b = 9.254 Å, c = 8.864 Å and β = 99.38° (Sun et al., Acta Crystallographica E, 2004; COD 2203259). The relaxed volume is 1.2% larger. In the measured cell, the relaxed fractional coordinates put every atom within 0.19 Å of its measured place."], "notes_on_the_results": {"notes": ["Relaxed CsLaP₄O₁₂: space group P2_1, 36 atoms in the primitive cell, 16.43 Å³ per atom, 3.30 g/cm³", "Neighbours: Cs has 10 O at 3.04 to 3.79 Å [1 more O at 3.99 Å]. La has 8 O at 2.41 to 2.61 Å. P1, P2, P3 and P4 have 4 O at 1.48 to 1.63 Å. O1 has 1 P at 1.50 Å, 1 La at 2.53 Å and 2 Cs at 3.44 and 3.66 Å. O2, O3, O7 and O11 have 1 P at 1.49 to 1.50 Å, 1 La at 2.46 to 2.61 Å and 1 Cs at 3.04 to 3.27 Å. O4 and O6 have 2 P at 1.61 to 1.62 Å (130 to 141° apart). O5 and O12 have 2 P at 1.62 to 1.63 Å (131 to 132° apart) and 1 Cs at 3.20 to 3.54 Å. O8 and O10 have 1 P at 1.50 Å, 1 La at 2.41 to 2.58 Å and 1 Cs at 3.53 to 3.79 Å. O9 has 1 P at 1.48 Å and 1 La at 2.44 Å. The shortest Cs–P distance is 3.66 Å.", "Formation energy: −2.546 eV per atom, from bcc Cs (space group Im-3m), double hcp La (space group P6_3/mmc), black P (space group Cmce; measured enthalpies usually start from red P or else from white P, which lies higher) and O₂ molecules.", "Magnetism: no moments survive from a start with parallel spins.", "Band gap (rev-vdW-DF2): 5.11 eV, indirect, from the zone-boundary point k = (0.5, 0, −0.5) to Γ. The least direct gap is 5.13 eV, at Γ. Here k is in the reciprocal axes of the conventional cell."]}, "run_times": {"this_calculation": ["The learned potential PET-MAD, first guess at the structure, which DFT may not use (36 atoms): 20 s on 4 vCPUs (AMD EPYC).", "VASP, rev-vdW-DF2 single point, 2 runs (36 atoms): 2.9 min (12 k-points, spin-polarised, light settings) and 6.2 min (40 k-points) on 32 vCPUs (Intel Xeon).", "The learned potential PET-OMat, finite-difference Hessian to precondition DFT's relaxation (36 atoms): 23 s on 4 vCPUs (Intel Xeon).", "VASP, rev-vdW-DF2 relaxation (36 atoms, 12 k-points, 4 steps): 8.8 min on 32 vCPUs (AMD EPYC).", "VASP, rev-vdW-DF2 single point with band energies (36 atoms, 16 k-points, bands at 89 k-points): 17 min on 32 vCPUs (Intel Xeon).", "Together these used 19 vCPU-hours."]}}